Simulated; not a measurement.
{"formula": "KCuMn2Br8", "space_group": "P-3", "property": "magnetic ground state among collinear orders", "method": {"name": "r²SCAN+U+rVV10 (U = 1.7 eV on Mn)", "program": "dft", "known_error": "On oxides and halides with a U in our tests, it told rightly whether a magnet has a net moment or is an antiferromagnet in 158 of 184, missed measured ordered moments by 0.3 μB on average, and gave an order to 10 of 11 that really have none. Its competing phases and elements may have used any of our builds. Put on one zero, their energies agreed within 0.13 meV per atom in nine of ten, but about one magnetic run in fifty ended in another state."}, "notes": ["The moments are spins alone, and a site's is that within a sphere whose radius is about 0.4 of its atom's shortest bond.", "A label such as Br1 counts that element's sites, in the structure's order.", "The polarisation is averaged over about 0.1 eV.", "r²SCAN binds monovalent Cu in halides too weakly against divalent Cu and the metal, by 0.3 to 0.5 eV for each Cu atom in our tests against measurement. So it makes the real CuCl, CuBr and CuI unstable, and halides with less Cu too stable."], "caution": "Some of these results are doubtful; see the notes after them.", "structure": {"cell": {"a": 6.611, "c": 8.999}, "sites": [["K", "1a", 0, 0, 0], ["Cu", "1b", 0, 0, 0.5], ["Mn", "2d", "1/3", "2/3", 0.2699], ["Br", "2d", "1/3", "2/3", -0.0012], ["Br", "6g", -0.0288, 0.2924, 0.3343]], "relaxed_in": "r²SCAN+U+rVV10 (U = 1.7 eV on Mn)", "starting_structure": "a calculated one from the Alexandria database"}, "values": {"magnetic_order": "ferrimagnetic", "kind_of_order_is_decided_in_this_method": true, "net_moment_μB_per_formula_unit": 8.0, "magnetisation_T": 0.27, "site_moments_μB": {"Cu": -0.59, "Mn": 4.29, "Br1": -0.03, "Br2": -0.1}, "spin_polarisation_at_fermi_level_percent": 100, "whole_band_gap_of_the_insulating_spin_eV": 3.95, "list_of_orders": [{"order": "parallel spins on Mn with Cu opposed", "energy_meV_per_magnetic_atom": 0}, {"order": "spins opposed in none of the Mn–Mn pairs at 5.63 Å, all at 6.18 Å and none at 6.61 Å", "energy_meV_per_magnetic_atom": 13.2}, {"order": "spins opposed in 2/3 of the Mn–Mn pairs at 5.63 Å, 2/3 at 6.18 Å and 1/3 at 6.61 Å", "energy_meV_per_magnetic_atom": 44}, {"order": "spins opposed in 2/3 of the Mn–Mn pairs at 5.63 Å, 2/3 at 6.18 Å and 2/3 at 6.61 Å", "energy_meV_per_magnetic_atom": 49}, {"order": "spins opposed in all of the Mn–Mn pairs at 5.63 Å, none at 6.18 Å and none at 6.61 Å", "energy_meV_per_magnetic_atom": 63}]}, "ground_state": {"method": "r²SCAN+U+rVV10", "program": "dft", "energy_above_hull_meV_per_atom": 100}, "notes_on_the_results": {"notes": ["By their coarse meshes of k-points, the list's energies can be several meV off.", "Spins are opposed in all of the Cu–Mn pairs at 4.34 Å and in none of the Mn–Mn pairs at 5.63 Å.", "This is the lowest state found from 12 collinear starts. The list's distances and energies, per Cu or Mn atom, are from rougher runs with fewer k-points, on the structure relaxed from parallel spins. With the full k-points, and relaxed only where that promised a gain, the best other state whose large spins aren't parallel lies 13.1 meV per Cu or Mn atom higher. The list leaves out further states, from +57 up.", "The Mn ions lie on a symmetry axis and, by a rough count from the net moment, may have their d level partly filled, and no run started from a Jahn–Teller distortion that alternates from ion to ion. So r²SCAN+U+rVV10 could have missed a gap that needs such a distortion, or an order of the orbitals or charges.", "The electrons with a U may settle in several states, and this is the lowest that a search found in this cell.", "It is a half-metal, with its gap in the minority spin.", "The crystal comes out as a metal with its U, which suits insulators: a U favours moments, and an order of charges or orbitals that would open a gap can be missed."]}}